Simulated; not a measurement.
{"material": "amorphous Sb₂₄Ga₁₀S₄₈.₈Se₁₇.₂", "family": "chalcogenide glasses", "design": {"Ge": 0, "As": 0, "Sb": 24, "Si": 0, "Ga": 10, "chalcogens": {"S": 74, "Se": 26}}, "nominal_atomic_percent": {"Sb": 24, "Ga": 10, "S": 48.84, "Se": 17.16}, "method": "One small cell of this glass, which a learned potential quenched from the melt. r²SCAN-D3 in the DFT code relaxed the atoms without spin, in a cell whose volume the potential had set, and HSE06 was run on the result. A gap lies between a cell's highest filled and lowest empty levels at Γ. The gap without tail states leaves about four orbitals per hundred atoms out of each band. The formation energy is from the elements' crystals, with no correction. The quench is many orders of magnitude faster than any real melt's, and the glass has no hydrogen or pores, so a deposited film may be denser or lighter. This composition may crystallise or unmix when it is really melted. In tests r²SCAN-D3 lowered the potential's resting cells by 20 to 75 meV/atom, so the potential's structures are approximate. No glass with Sb and without Ge was compared with measurements. In such selenides this potential has given Sb four Se at 2.72 Å, where measured Ge–Ga–Sb–Se glasses have three at 2.58 Å, so this network may be its artefact.", "check_against_measurements": "None of these values has been checked against measurements.", "atoms_in_the_cell": {"Ga": 8, "S": 40, "Sb": 20, "Se": 14}, "shows_crystalline_order": false, "formation_energy_ev_per_atom": -0.251, "relaxation": {"converged": true, "steps": 47, "energy_change_ev": -4.654, "largest_force_left_ev_per_angstrom": 0.047}, "structure_from_the_learned_potential": {"cubic_cell_side_angstrom": 12.924, "positions_angstrom": {"Ga": [[10.055, 7.812, 12.432], [12.848, 8.683, 10.582], [1.756, 11.695, 3.962], [4.505, 2.893, 8.622], [8.583, 12.034, 3.546], [0.59, 0.184, 0.618], [12.863, 1.255, 3.475], [2.131, 7.565, 8.835]], "S": [[7.787, 8.085, 12.79], [8.301, 10.359, 8.349], [0.175, 2.086, 8.004], [9.974, 3.758, 8.918], [12.825, 11.92, 2.491], [11.939, 12.616, 11.994], [1.07, 9.834, 5.118], [6.919, 5.451, 4.309], [6.26, 2.933, 1.619], [5.119, 1.502, 10.421], [2.522, 7.063, 6.678], [9.322, 0.588, 1.812], [5.398, 10.664, 10.123], [8.498, 11.654, 11.666], [1.257, 9.691, 9.06], [7.195, 0.176, 5.087], [11.383, 12.041, 8.521], [10.988, 1.819, 4.592], [0.969, 8.738, 12.64], [0.506, 2.265, 1.559], [7.387, 10.61, 2.252], [10.417, 11.211, 4.673], [10.764, 9.429, 10.934], [3.828, 7.49, 10.364], [2.796, 3.943, 9.6], [2.306, 12.592, 9.375], [3.976, 1.519, 6.909], [12.827, 3.298, 11.161], [4.928, 9.551, 0.267], [1.663, 0.854, 4.898], [0.577, 4.56, 4.688], [7.804, 0.714, 8.506], [4.364, 2.311, 1.524], [10.608, 5.851, 11.473], [8.868, 5.181, 1.378], [3.771, 11.428, 3.062], [8.992, 2.261, 11.935], [10.681, 8.48, 1.62], [3.616, 10.649, 6.834], [3.43, 6.617, 1.396]], "Sb": [[7.49, 0.563, 12.924], [8.324, 8.335, 2.305], [3.26, 9.104, 2.056], [2.217, 4.656, 6.519], [11.322, 1.841, 9.776], [7.249, 8.274, 9.088], [11.544, 3.849, 5.941], [3.391, 9.799, 11.288], [10.268, 11.409, 0.407], [0.528, 12.62, 7.483], [6.489, 5.465, 0.626], [8.795, 4.084, 3.559], [10.386, 9.225, 7.826], [2.713, 1.85, 11.141], [4.581, 12.357, 8.375], [11.43, 4.126, 0.111], [1.856, 6.401, 12.458], [5.842, 3.462, 5.303], [5.574, 10.0, 5.528], [7.818, 3.026, 9.876]], "Se": [[0.122, 5.673, 1.377], [6.578, 5.227, 10.993], [9.328, 6.873, 8.328], [8.581, 1.212, 6.518], [3.378, 3.698, 0.051], [2.765, 12.556, 12.803], [0.236, 6.437, 9.754], [6.095, 4.461, 7.745], [9.784, 9.183, 5.178], [4.785, 8.126, 3.908], [3.691, 4.525, 4.404], [5.996, 7.805, 6.89], [0.888, 8.415, 3.519], [10.306, 5.801, 4.713]]}}, "structure_relaxed_by_dft": {"cubic_cell_side_angstrom": 12.924, "positions_angstrom": {"Ga": [[9.877, 7.688, 12.55], [0.017, 8.414, 10.875], [1.518, 12.24, 4.025], [4.622, 2.619, 8.279], [8.887, 12.051, 3.347], [0.844, 0.237, 0.655], [0.178, 1.852, 3.106], [2.436, 7.509, 8.987]], "S": [[7.573, 7.928, 12.531], [7.928, 10.193, 8.695], [0.511, 2.209, 8.376], [10.072, 3.271, 8.677], [12.694, 12.481, 2.577], [12.6, 12.376, 11.836], [1.392, 10.283, 5.152], [6.128, 4.993, 3.516], [6.403, 2.744, 0.725], [5.284, 1.488, 10.173], [2.996, 7.047, 6.889], [9.597, 0.44, 1.594], [5.579, 11.034, 10.794], [8.858, 11.238, 11.745], [0.915, 9.187, 8.984], [7.68, 0.411, 4.845], [11.388, 12.499, 8.712], [11.167, 2.958, 3.459], [1.042, 8.639, 12.889], [0.979, 2.453, 1.069], [7.234, 10.881, 2.259], [10.503, 10.813, 4.302], [10.867, 9.242, 11.129], [4.023, 7.457, 10.575], [3.253, 4.23, 9.138], [2.219, 12.353, 10.034], [3.872, 0.807, 7.097], [0.211, 4.38, 11.045], [4.857, 9.424, 0.582], [1.449, 1.38, 4.913], [12.599, 6.039, 5.534], [7.903, 0.259, 8.26], [4.385, 2.747, 0.925], [10.475, 5.744, 11.679], [8.846, 5.107, 1.545], [3.485, 11.875, 2.747], [8.986, 1.839, 11.689], [10.253, 8.435, 1.734], [4.065, 10.239, 7.642], [3.361, 6.654, 1.974]], "Sb": [[7.656, 12.823, 0.154], [7.848, 8.462, 2.124], [3.359, 9.098, 2.487], [1.704, 5.064, 6.561], [11.471, 1.721, 10.035], [7.319, 7.776, 9.066], [11.326, 3.941, 5.724], [3.513, 9.715, 11.481], [10.899, 11.049, 0.157], [0.815, 12.715, 7.933], [6.683, 5.324, 0.052], [8.183, 3.618, 3.469], [10.042, 9.501, 7.617], [2.004, 2.742, 10.559], [4.415, 12.285, 9.033], [11.086, 4.233, 0.585], [1.65, 6.259, 0.329], [4.894, 3.218, 4.676], [6.027, 10.031, 6.132], [7.954, 2.532, 9.651]], "Se": [[12.676, 5.748, 2.012], [6.971, 4.942, 10.351], [9.754, 7.085, 8.491], [9.135, 0.375, 6.529], [3.787, 4.141, 12.3], [3.139, 12.357, 0.616], [0.284, 6.219, 9.694], [6.063, 3.908, 6.923], [9.176, 9.188, 5.114], [4.829, 8.374, 4.413], [2.731, 4.574, 4.256], [6.634, 7.543, 6.553], [0.87, 9.153, 3.36], [9.121, 5.178, 5.296]]}}, "run_times": ["a learned potential's quench at 0.5 K/ps in LAMMPS, 4 melts to a run, 4 runs (399 to 401 atoms): 5,146 to 6,524 s each on 4 vCPUs (AMD EPYC, Intel Xeon).", "a learned potential's quench of 6 small cells in LAMMPS (82 atoms): 293 s on 4 vCPUs (AMD EPYC).", "r²SCAN-D3 relaxation, 6 runs (77 to 82 atoms): 134 to 536 s each on 16 vCPUs (AMD EPYC, Intel Xeon).", "r²SCAN-D3 single point, 6 runs (77 to 82 atoms): 8 to 15 s each on 16 vCPUs (AMD EPYC, Intel Xeon).", "HSE06 single point, 6 runs (77 to 82 atoms): 21 to 29 s each on 16 vCPUs (AMD EPYC)."]}